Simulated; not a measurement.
{"material": "amorphous Sn₄₄In₂₉Zn₁₇W₁₀ oxide", "nominal_atomic_percent": {"In": 10.41, "O": 64.09, "Sn": 15.8, "W": 3.59, "Zn": 6.1}, "how_its_cells_were_made": "The learned potential PET-MAD-S 1.6 cooled 6 melts of about 100 atoms (starting temperature 3400 to 4000 K) at 74 to 89 K/ps, with its pressure corrected to DFT's, to 45% of their starting temperature, and then to 300 K in a few ps. VASP, in r²SCAN+rVV10 without spin, then relaxed each glass's atoms and volume at 0 K. Springs kept the hot anions from pairing. So fast a quench leaves more disorder than a real glass has, and the composition may really crystallise or unmix.", "cell": "Number 1 of 6. One cell's values scatter about the glass's.", "atoms_in_the_cell": {"In": 10, "O": 65, "Sn": 16, "W": 4, "Zn": 6}, "structure": {"method": "A learned potential's quench, last relaxed in r²SCAN+rVV10 by our DFT code.", "cubic_cell_side_angstrom": 10.958, "positions_angstrom": {"In": [[0.93, 5.04, 2.62], [5.99, 5.39, 8.32], [6.08, 7.93, 1.1], [8.68, 6.8, 10.04], [2.73, 2.64, 6.98], [6.34, 1.58, 7.81], [2.75, 2.56, 3.74], [8.16, 6.45, 6.15], [10.51, 4.07, 8.43], [3.38, 10.42, 8.63]], "O": [[1.71, 9.03, 4.33], [6.23, 2.39, 9.8], [10.44, 7.82, 3.34], [4.14, 7.46, 5.24], [6.81, 10.69, 6.35], [1.23, 9.92, 10.89], [6.21, 5.22, 6.33], [7.69, 0.72, 0.39], [4.71, 1.99, 4.36], [10.04, 7.13, 0.72], [0.57, 2.83, 3.68], [7.71, 6.51, 8.25], [5.82, 4.48, 3.71], [10.13, 2.05, 9.05], [7.94, 0.37, 8.69], [4.77, 2.87, 7.33], [7.54, 3.69, 1.33], [9.78, 1.38, 6.07], [0.51, 4.36, 0.62], [9.88, 2.05, 0.92], [5.86, 8.56, 7.76], [2.46, 8.51, 9.0], [6.82, 7.89, 5.23], [3.84, 10.1, 6.66], [9.97, 7.55, 6.02], [0.81, 0.16, 2.29], [2.92, 9.25, 1.78], [5.51, 10.82, 8.95], [9.72, 4.94, 2.38], [2.08, 1.05, 8.24], [2.52, 6.16, 10.74], [1.55, 3.83, 9.29], [3.66, 0.12, 10.72], [7.05, 0.52, 3.44], [7.69, 8.56, 2.45], [5.39, 1.94, 1.41], [7.48, 8.87, 10.07], [0.62, 10.1, 6.61], [5.63, 5.35, 10.31], [4.62, 9.82, 4.02], [2.04, 6.6, 3.42], [7.53, 6.45, 0.9], [3.2, 0.86, 2.44], [7.07, 2.45, 6.02], [3.94, 6.15, 8.16], [8.69, 9.0, 7.58], [2.17, 1.38, 5.37], [9.45, 10.88, 3.54], [9.13, 4.68, 9.84], [10.56, 7.52, 9.19], [0.27, 5.15, 4.66], [8.06, 5.98, 4.0], [8.92, 2.64, 3.94], [5.83, 10.2, 1.39], [9.66, 10.13, 0.74], [4.9, 7.18, 2.58], [2.52, 3.8, 2.0], [4.75, 8.0, 10.45], [1.51, 7.15, 6.67], [3.85, 3.41, 10.73], [1.66, 1.72, 0.28], [0.62, 3.0, 6.91], [3.32, 4.21, 5.53], [9.34, 4.56, 6.71], [10.51, 10.4, 8.95]], "Sn": [[10.86, 8.5, 7.56], [5.09, 0.56, 3.0], [10.32, 3.47, 5.34], [5.38, 3.6, 5.44], [5.81, 3.67, 0.34], [3.39, 8.13, 3.45], [8.06, 0.92, 5.14], [5.38, 9.08, 5.82], [9.4, 0.58, 10.23], [10.38, 1.54, 2.76], [8.02, 10.4, 1.95], [5.71, 0.65, 10.83], [0.14, 0.88, 7.6], [9.42, 4.0, 0.68], [0.63, 7.13, 4.88], [8.91, 6.91, 2.39]], "W": [[2.31, 10.77, 1.05], [7.26, 9.54, 8.41], [2.09, 3.42, 0.04], [3.43, 7.13, 9.63]], "Zn": [[3.16, 6.11, 6.25], [2.31, 10.45, 5.52], [7.68, 4.15, 3.28], [10.82, 8.63, 10.84], [5.96, 6.46, 4.11], [0.11, 9.59, 3.26]]}}, "density": {"method": "The volume that VASP's r²SCAN+rVV10 gave after the learned potential's quench.", "known_error": "It was 4% from the measured density (root mean square) in 45 oxide glasses and dense films.", "g_per_cm3": 6.58}, "thermal_conductivity": {"method": "Calculated by the harmonic theory of Allen and Feldman, in r²SCAN+rVV10 without spin, by our plane-wave PAW DFT code. That relaxed the cell's atoms again at its volume, to 0.003 eV/Å, and found its force constants by perturbation theory, at 500 eV and Γ. They were interpolated to 4×4×4 wavevectors, with the long-ranged forces of the Born charges. A mode's diffusivity sums its couplings to the others by the heat flux, and we gave that sum's delta function a Gaussian's standard deviation of 1 meV, which is four spacings of the lower half of the modes. The modes have Bose–Einstein statistics, and the structure is frozen at every temperature. Anharmonicity, the long free paths of sound waves, any electrons' heat and a film's interfaces are left out.", "known_error": "It usually reads low, and it failed its check on films. For about 55 bulk oxide glasses at room temperature, it gave a median 0.8 of the measured value, and 0.65 to 1.1 for eight in ten. About a quarter of those were measured as diffusivities, which we multiplied by our own heat capacities. For 19 oxide and nitride films the median was 0.8 too, but that range was 0.5 to 1.6, and it predicted the changes between one laboratory's films no better than assuming none. In–Zn and In–Ga–Zn oxides read 0.45 to 0.75, and no oxide of Hf or Zr could be checked. Other temperatures are nearly unchecked, and the cold values can be much lower still, as Si₃N₄'s was at 100 K.", "at_300_k_w_per_m_k": 0.717, "along_x_y_and_z_at_300_k_w_per_m_k": [0.776, 0.643, 0.731], "by_temperature_w_per_m_k": {"100 K": 0.394, "150 K": 0.522, "200 K": 0.611, "250 K": 0.673, "300 K": 0.717, "400 K": 0.771, "500 K": 0.8, "600 K": 0.818}}, "dielectric_response": {"method": "Perturbation theory in r²SCAN+rVV10 by our DFT code, on a shifted 2×2×2 mesh, with the ions' part from the harmonic modes at Γ. One soft mode can dominate that part in a cell.", "known_error": "These weren't themselves checked against measurements. In 356 oxide cells both constants were a median 2% above those of a method in VASP, whose static constant erred by about 25% against measured oxides. That one was 1.6 to 1.8 times too high for five of nine films with much La or Zr, and only 0.4 to 0.6 of the four highest measured constants, those of Nb₂O₅, SrTa₂O₆, LaLuO₃ and a bismuth borate.", "electronic_dielectric_constant": 4.28, "static_dielectric_constant": 13.3, "mean_born_charges_e": {"In": 3.34, "O": -2.07, "Sn": 4.11, "W": 5.51, "Zn": 2.25}}, "run_times": ["r²SCAN+rVV10 relaxation, perturbation theory with a field and Allen–Feldman sums in our DFT code (101 atoms): 706 s on 16 vCPUs (AMD EPYC)."]}